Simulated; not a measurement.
{"formula": "Ba2BeO3", "space_group": "Cmce", "property": "refractive index and optical absorption", "method": {"name": "r²SCAN by independent particles, moved to HSE06's gap, without excitons, local fields, phonons or spin–orbit coupling", "program": "dft", "known_error": "In our tests on 54 crystals with direct gaps over 1.2 eV, it missed the refractive index measured below the gap by 3% on average, while Abbe numbers were about a quarter too high, and absorption near the edge was often only half the measured."}, "notes": ["The onsets rest on HSE06's gap, which is too narrow in such oxides, and leave out excitons, which lower a real edge and so take back some of that error: little of it in MgO, and more than all of it in cubic Li₂O.", "Coordinates of k are in the reciprocal axes of the conventional cell.", "The remaining notes are on the crystal's structure and ground state.", "The gap in r²SCAN is typically 20 to 30% too narrow, by our tests."], "structure": {"cell": {"a": 5.49, "b": 11.23, "c": 12.129}, "sites": [["Ba", "8f", 0, 0.0612, 0.1473], ["Ba", "8f", 0, 0.1463, 0.5808], ["Be", "8f", 0, 0.2395, 0.3292], ["O", "8e", 0.25, 0.2582, 0.25], ["O", "8f", 0, 0.089, 0.3662], ["O", "8f", 0, 0.1674, 0.9381]], "relaxed_in": "r²SCAN", "starting_structure": "a guess, made by putting other elements into another crystal's structure, and relaxing or resizing it with learned potentials"}, "values": {"refractive_index_at_long_wavelengths": 1.93, "electronic_permittivity": 3.71, "refractive_index_at_589_nm": 1.96, "refractive_index_at_589_nm_by_polarisation": {"along a": 1.94, "along b": 1.97, "along c": 1.97}, "birefringence_at_long_wavelengths": 0.026, "birefringence_at_589_nm": 0.03, "abbe_number": 36, "onset_of_direct_absorption_at_1_per_μm_eV": 4.51, "onset_above_band_gap_eV": 0.21, "onset_of_direct_absorption_at_10_per_μm_eV": 5.12, "direct_absorption_at_589_nm_per_μm": 0, "efficiency_of_an_ideal_solar_cell_0.5_μm_thick_by_direct_absorption_percent": 0.0}, "ground_state": {"method": "r²SCAN", "program": "dft", "energy_above_hull_meV_per_atom": 52, "magnetic_order": "none"}, "notes_on_the_results": {"notes": ["Every transition is moved up by 0.96 eV, which makes the least direct gap 4.34 eV, as in HSE06. The band gap in HSE06 is 4.31 eV, and without phonons nothing is absorbed between the two.", "The transition across r²SCAN's least direct gap, at the zone-boundary point k = (0, 1, 0), is forbidden or nearly so: its Kane energy 2|p|²/m is under 0.01 eV. The first transition at that point whose mean Kane energy is 1 eV or more lies 0.29 eV higher.", "Some polarisation reaches 1 per μm at 4.47 eV, and at 4.56 eV all of them do, a spread of 0.09 eV. By axis, it is first reached at 4.56 eV along a, 4.47 eV along b and 4.51 eV along c.", "Up to 11 eV, the mean ε₂, smoothed by 0.1 eV, has a peak of 4.7 at 9.0 eV."]}, "run_times": {"this_property": ["HSE06 single point with band energies (24 atoms, 24 k-points, bands at 4 k-points): 44 s on 16 vCPUs (Intel Xeon).", "r²SCAN single point with independent-particle optics (24 atoms, 48 k-points, 24-point k-mesh for the optics, 198 bands, k·p interpolation between the k-points): 2.0 min on 4 vCPUs (Intel Xeon).", "r²SCAN single point with independent-particle optics (24 atoms, 48 k-points, 1 k-point for the optics, 80 empty bands): 54 s on 4 vCPUs (Intel Xeon).", "Together these used 24 vCPU-minutes."]}}